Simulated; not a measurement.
{"series": "Knocking atoms off a rearranged form of amorphous HfO₂ with F, then modified (added HF: 2 in the cell, or 1.7 per nm²), along the normal", "what_changes": "the kicked atoms", "about": "These values are gathered from the members' own records, and the series may have further members that aren't given here. A pair of members is compared in the methods that have both. The methods disagree on it if two put it in opposite orders, each by more than any stated margin, and it's otherwise too close to tell if one is within that margin. Signs are counted likewise. A percentage is null where the mean size is within the margin. Agreement between methods doesn't show that they're right.", "quantities": [{"quantity": "the least kick that takes it off, in eV", "methods_and_checks": ["Molecular dynamics in r²SCAN in VASP, on few k-points, with each threshold found to within 3%. Where surfaces are compared, each has one site, chosen for its few bonds to the host, and beside a foreign atom if any is. It needn't be the easiest site. A group's atoms all get the same velocity, and the threshold for a recoil of just one of them could be quite different. A sample was searched again in other functionals. Three thresholds in r²SCAN were checked against electron-beam damage. A threshold's largest part is the energy to free an atom, which was checked by 24 elements' cohesive energies, without zero-point or spin–orbit terms. In r²SCAN those are a mean of 0.36 eV (6%) off, and the differences between elements 0.51 eV (25%), of which 94% have the right sign. The three thresholds meet the marks that were set beforehand, and those differences miss theirs, of 20%. Neither check has a surface of this sort, so it's unchecked."], "members": [{"member": "Hf(OH₂) from atom 82, with 7 bonds to F and O", "note": "HfF₄(OH₂) leaves. Its own record lists doubts.", "r²SCAN": 10.3}, {"member": "HfF from atom 63, with 5 bonds to F and O", "note": "HfF₄ leaves. Its own record lists doubts.", "r²SCAN": 11.7}, {"member": "HfF₅ from atom 63, with 5 bonds to Hf and O", "note": "HfF₄ leaves. After a weaker kick it comes back while moving fast sideways, and might then bounce off. Its own record lists doubts.", "r²SCAN": 9.99}, {"member": "H₂O from atom 74, with 1 bond to Hf", "note": "Its own record lists doubts.", "r²SCAN": 1.64}]}, {"quantity": "the frozen removal energy, in eV", "methods_and_checks": ["In VASP, on few k-points. The energy to take the kicked atoms far away with every atom frozen, theirs and the slab's, as single points on the r²SCAN structure. The slab and the free atoms are each neutral, and each the lowest that a few starting spins led to. The other methods start from r²SCAN's electronic states, and only rVV10 has long-range dispersion. Nothing relaxes, so it's more than a desorption energy. It can't be measured."], "members": [{"member": "Hf(OH₂) from atom 82, with 7 bonds to F and O", "note": "Its own record lists doubts.", "r²SCAN": 27.37, "r²SCAN+rVV10": 27.76, "PBEsol": 26.58, "RPBE": 24.02, "HSE06": 28.13}, {"member": "HfF from atom 63, with 5 bonds to F and O", "note": "Its own record lists doubts.", "r²SCAN": 20.3, "r²SCAN+rVV10": 20.59, "PBEsol": 19.67, "RPBE": 17.7, "HSE06": 20.8}, {"member": "HfF₅ from atom 63, with 5 bonds to Hf and O", "note": "Its own record lists doubts.", "r²SCAN": 14.17, "r²SCAN+rVV10": 14.66, "PBEsol": 13.46, "RPBE": 11.45, "HSE06": 14.1}, {"member": "H₂O from atom 74, with 1 bond to Hf", "note": "Its own record lists doubts.", "r²SCAN": 1.79, "r²SCAN+rVV10": 1.91, "PBEsol": 1.72, "RPBE": 1.12, "HSE06": 1.63}], "agreement": {"margin": 0.1, "all methods": {"on_each_member's_sign": {"agree": 4, "disagree": 0}, "on_each_pair's_order": {"agree": 6, "disagree": 0}}, "r²SCAN+rVV10 against r²SCAN": {"on_each_member's_sign": {"agree": 4, "disagree": 0}, "on_each_pair's_order": {"agree": 6, "disagree": 0}, "mean_difference": 0.322, "mean_absolute_difference_as_percent_of_the_mean_size": 2.0, "mean_absolute_difference_in_changes_between_members_as_percent_of_their_mean_size": 1.5}, "PBEsol against r²SCAN": {"on_each_member's_sign": {"agree": 4, "disagree": 0}, "on_each_pair's_order": {"agree": 6, "disagree": 0}, "mean_difference": -0.55, "mean_absolute_difference_as_percent_of_the_mean_size": 3.5, "mean_absolute_difference_in_changes_between_members_as_percent_of_their_mean_size": 2.7}, "RPBE against r²SCAN": {"on_each_member's_sign": {"agree": 4, "disagree": 0}, "on_each_pair's_order": {"agree": 6, "disagree": 0}, "mean_difference": -2.34, "mean_absolute_difference_as_percent_of_the_mean_size": 14.7, "mean_absolute_difference_in_changes_between_members_as_percent_of_their_mean_size": 9.8}, "HSE06 against r²SCAN": {"on_each_member's_sign": {"agree": 4, "disagree": 0}, "on_each_pair's_order": {"agree": 6, "disagree": 0}, "mean_difference": 0.257, "mean_absolute_difference_as_percent_of_the_mean_size": 2.3, "mean_absolute_difference_in_changes_between_members_as_percent_of_their_mean_size": 4.0}}}]}